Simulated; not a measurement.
{"formula": "SrLaInO4", "space_group": "Pca2_1", "property": "point defect", "of": {"defect": "In on La's site"}, "method": {"name": "HSE06 supercell at one k-point, with the atoms held where r²SCAN left them after a search in PBEsol, and corrected for its size", "program": "VASP 6.6.1, with our DFT code for the band gap and the permittivities, and pydefect 0.10.1 for the correction", "known_error": "This sort of defect wasn't checked systematically, but donors' levels deeper than 0.1 eV were 0.3 eV from measured ones on average, and anion vacancies' 0.5 eV; it binds localised holes less deeply than our study in r²SCAN, by up to 2 eV in the widest gaps."}, "notes": ["Charges from +2 to −2 were calculated, in a supercell of 112 atoms whose images lie 11.9 Å apart. There, at one mean-value k-point, away from Γ, VASP relaxed 19 defect structures with PBEsol, and then, with r²SCAN, the best at each charge that the defect held. A relaxation stops, often at its first step in the second functional, once it is predicted to gain under 4 meV more in the first or 8 meV in the second, and that gain is counted. One that runs out of steps may have up to 50 meV left. The size correction (after Kumagai and Oba) uses a static permittivity of 17.6 to 17.9 by axis.", "An electron that might trap itself beside it wasn't sought.", "The remaining notes are on the crystal's structure and ground state.", "The gap in r²SCAN is typically 20 to 30% too narrow, by our tests."], "caution": "Some of these results are doubtful; see the notes after them.", "values": {"stable_charges": null, "transition_levels": null}, "structure": {"cell": {"a": 12.557, "b": 5.945, "c": 5.86}, "sites": [["Sr", "4a", 0.1477, 0.2067, 0], ["La", "4a", 0.146, 0.6932, 0.4808], ["In", "4a", 0.0005, 0.2461, 0.4895], ["O", "4a", 0.0281, 0.46, 0.7804], ["O", "4a", 0.0324, 0.9511, 0.69], ["O", "4a", 0.1696, 0.3008, 0.4138], ["O", "4a", 0.1744, 0.7756, 0.0823]], "relaxed_in": "r²SCAN", "starting_structure": "a calculated one from the Materials Project"}, "ground_state": {"method": "r²SCAN", "program": "our DFT code", "energy_above_hull_meV_per_atom": 35, "magnetic_order": "none"}, "notes_on_the_results": {"notes": ["VASP then ran HSE06 on five of the defect's structures and on the perfect cell, with the atoms held. Those are the states that were stable in r²SCAN or might become so, and the hybrid hasn't tested any other charge. The valence-band top is the perfect cell's highest level, moved by r²SCAN's step from its k-point to the true top, and the gap of 4.3 eV is HSE06's by our DFT code.", "Its levels in HSE06 aren't settled, since the study in r²SCAN, with self-interaction taken out, traps a hole on it, and the hybrid binds it less than that study does, and by under 0.6 eV if at all, on a structure from that study.", "Counting from the valence-band top, the study from r²SCAN's energies, in the same gap, has (+1/0) at 0.63 eV; (0/−2) at 3.33 eV. That study's energy at a charge of +1 isn't plain r²SCAN's, whose self-interaction tends to spread a carrier. The trapped hole's energy is taken from its orbital, as calculated in the same structure without that carrier.", "These further numbers aren't settled. By HSE06's own states, at +2, +1, 0, −1 and −2, the metastable (+1/0) lies 0.25 eV above the valence-band top, (+2/0) lies 0.36 eV above the valence-band top and (0/−2) lies 0.96 eV below the conduction-band bottom."]}, "run_times": {"this_property": ["Our DFT code, r²SCAN single point (28 atoms, 24 k-points): 27 s on 4 vCPUs (Intel Xeon 6975P-C).", "Our DFT code, HSE06 single point with band energies (28 atoms, 18 k-points, bands at 1 k-point): 2.5 min on 16 vCPUs (AMD EPYC).", "Our DFT code, r²SCAN single point with band energies (28 atoms, 75 k-points, bands at 4 k-points): 16 s on 4 vCPUs (AMD EPYC 9R05).", "Our DFT code, r²SCAN DFPT Γ-point phonons, permittivity and Born charges with their ground state (28 atoms, 24 k-points, further k-points of its own for the field's response): 7.1 min on 4 vCPUs (Intel Xeon 6975P-C).", "pydefect, finite-size charge corrections, 29 runs: 2 to 14 s each on 4 vCPUs, summing to 89 s.", "Its runs, timed or not, include those on the perfect crystal, and the semilocal search for the defect's structures."]}}